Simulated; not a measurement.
{"series": "Responses to fields and strains: AlN with 8 Be on cation sites and 8 X on cation sites, in a cell of 48 formula units, stress-free", "what_changes": "the element X", "about": "These values are gathered from the members' own records, and the series may have further members that aren't given here. A pair of members is compared in the methods that have both. The methods disagree on it if two put it in opposite orders, each by more than any stated margin, and it's otherwise too close to tell if one is within that margin. Signs are counted likewise. A percentage is null where the mean size is within the margin. Agreement between methods doesn't show that they're right.", "quantities": [{"quantity": "the wurtzite phase's static permittivity along c", "methods_and_checks": ["DFT, for one domain at 0 K, from structures that the learned potential PET-MAD proposed. Each functional has its own relaxations. Against measurements, the static permittivity of stress-free cells in r²SCAN+rVV10 had errors of −35 to +15% (9 values) in AlN and its alloys."], "members": [{"member": "Ti", "r²SCAN+rVV10": 13.95, "r²SCAN": 13.96, "PBEsol": 14.97, "LDA": 14.78, "HSE06": 13.82}, {"member": "Zr", "r²SCAN+rVV10": 15.61, "r²SCAN": 15.28, "PBEsol": 17.57, "LDA": 16.89, "HSE06": 15.21}, {"member": "Hf", "r²SCAN+rVV10": 14.96, "r²SCAN": 14.54, "PBEsol": 16.04, "LDA": 15.58, "HSE06": 14.44}, {"member": "Si", "r²SCAN+rVV10": 9.92, "r²SCAN": 9.98, "PBEsol": 10.53, "LDA": 10.24, "HSE06": 9.9}, {"member": "Ge", "r²SCAN+rVV10": 10.0, "r²SCAN": 10.05, "PBEsol": 10.64, "LDA": 10.32, "HSE06": 9.93}, {"member": "Sn", "r²SCAN+rVV10": 11.05, "r²SCAN": 11.11, "PBEsol": 11.76, "LDA": 11.39, "HSE06": 10.88}], "agreement": {"margin": 0.05, "all methods": {"on_each_member's_sign": {"agree": 6, "disagree": 0}, "on_each_pair's_order": {"agree": 14, "disagree": 0, "too_close_to_tell": 1}}, "r²SCAN against r²SCAN+rVV10": {"on_each_member's_sign": {"agree": 6, "disagree": 0}, "on_each_pair's_order": {"agree": 15, "disagree": 0}, "mean_difference": -0.095, "mean_absolute_difference_as_percent_of_the_mean_size": 1.2, "mean_absolute_difference_in_changes_between_members_as_percent_of_their_mean_size": 7.8}, "PBEsol against r²SCAN+rVV10": {"on_each_member's_sign": {"agree": 6, "disagree": 0}, "on_each_pair's_order": {"agree": 15, "disagree": 0}, "mean_difference": 1.0, "mean_absolute_difference_as_percent_of_the_mean_size": 8.0, "mean_absolute_difference_in_changes_between_members_as_percent_of_their_mean_size": 18.1}, "LDA against r²SCAN+rVV10": {"on_each_member's_sign": {"agree": 6, "disagree": 0}, "on_each_pair's_order": {"agree": 15, "disagree": 0}, "mean_difference": 0.618, "mean_absolute_difference_as_percent_of_the_mean_size": 4.9, "mean_absolute_difference_in_changes_between_members_as_percent_of_their_mean_size": 14.3}, "HSE06 against r²SCAN+rVV10": {"on_each_member's_sign": {"agree": 6, "disagree": 0}, "on_each_pair's_order": {"agree": 14, "disagree": 0, "too_close_to_tell": 1}, "mean_difference": -0.218, "mean_absolute_difference_as_percent_of_the_mean_size": 1.7, "mean_absolute_difference_in_changes_between_members_as_percent_of_their_mean_size": 7.6}}}, {"quantity": "the wurtzite phase's e33, in C/m²", "methods_and_checks": ["DFT, for one domain at 0 K, from structures that the learned potential PET-MAD proposed. Each functional has its own relaxations. Against measurements, the constants e of stress-free cells in r²SCAN+rVV10 had errors of −13 to +24% (14 values) in AlN and its alloys."], "members": [{"member": "Ti", "r²SCAN+rVV10": 2.31, "r²SCAN": 2.21, "PBEsol": 2.51, "LDA": 2.7, "HSE06": 2.33}, {"member": "Zr", "r²SCAN+rVV10": 2.34, "r²SCAN": 2.34, "PBEsol": 2.41, "LDA": 2.47, "HSE06": 2.45}, {"member": "Hf", "r²SCAN+rVV10": 2.44, "r²SCAN": 2.42, "PBEsol": 2.58, "LDA": 2.64, "HSE06": 2.52}, {"member": "Si", "r²SCAN+rVV10": 1.27, "r²SCAN": 1.21, "PBEsol": 1.4, "LDA": 1.48, "HSE06": 1.31}, {"member": "Ge", "r²SCAN+rVV10": 1.16, "r²SCAN": 1.1, "PBEsol": 1.26, "LDA": 1.33, "HSE06": 1.19}, {"member": "Sn", "r²SCAN+rVV10": 1.42, "r²SCAN": 1.35, "PBEsol": 1.48, "LDA": 1.56, "HSE06": 1.41}], "agreement": {"margin": 0.015, "all methods": {"on_each_member's_sign": {"agree": 6, "disagree": 0}, "on_each_pair's_order": {"agree": 13, "disagree": 2}}, "r²SCAN against r²SCAN+rVV10": {"on_each_member's_sign": {"agree": 6, "disagree": 0}, "on_each_pair's_order": {"agree": 15, "disagree": 0}, "mean_difference": -0.0517, "mean_absolute_difference_as_percent_of_the_mean_size": 2.8, "mean_absolute_difference_in_changes_between_members_as_percent_of_their_mean_size": 6.2}, "PBEsol against r²SCAN+rVV10": {"on_each_member's_sign": {"agree": 6, "disagree": 0}, "on_each_pair's_order": {"agree": 14, "disagree": 1}, "mean_difference": 0.117, "mean_absolute_difference_as_percent_of_the_mean_size": 6.4, "mean_absolute_difference_in_changes_between_members_as_percent_of_their_mean_size": 9.0}, "LDA against r²SCAN+rVV10": {"on_each_member's_sign": {"agree": 6, "disagree": 0}, "on_each_pair's_order": {"agree": 13, "disagree": 2}, "mean_difference": 0.207, "mean_absolute_difference_as_percent_of_the_mean_size": 11.3, "mean_absolute_difference_in_changes_between_members_as_percent_of_their_mean_size": 14.7}, "HSE06 against r²SCAN+rVV10": {"on_each_member's_sign": {"agree": 6, "disagree": 0}, "on_each_pair's_order": {"agree": 15, "disagree": 0}, "mean_difference": 0.045, "mean_absolute_difference_as_percent_of_the_mean_size": 2.7, "mean_absolute_difference_in_changes_between_members_as_percent_of_their_mean_size": 7.5}}}, {"quantity": "the wurtzite phase's d33 with its plane clamped, in pm/V", "methods_and_checks": ["DFT, for one domain at 0 K, from structures that the learned potential PET-MAD proposed. Each functional has its own relaxations. Against measurements, the constants d of stress-free cells in r²SCAN+rVV10 had errors of −22 to +28% (9 values) in AlN and its alloys."], "members": [{"member": "Ti", "r²SCAN+rVV10": 8.63, "r²SCAN": 8.21, "PBEsol": 10.44, "LDA": 10.9, "HSE06": 8.81}, {"member": "Zr", "r²SCAN+rVV10": 8.64, "r²SCAN": 8.66, "PBEsol": 9.71, "LDA": 9.5, "HSE06": 9.17}, {"member": "Hf", "r²SCAN+rVV10": 9.06, "r²SCAN": 9.06, "PBEsol": 10.43, "LDA": 10.18, "HSE06": 9.51}, {"member": "Si", "r²SCAN+rVV10": 3.26, "r²SCAN": 3.12, "PBEsol": 3.87, "LDA": 3.9, "HSE06": 3.38}, {"member": "Ge", "r²SCAN+rVV10": 2.98, "r²SCAN": 2.84, "PBEsol": 3.48, "LDA": 3.51, "HSE06": 3.08}, {"member": "Sn", "r²SCAN+rVV10": 4.12, "r²SCAN": 3.95, "PBEsol": 4.57, "LDA": 4.59, "HSE06": 4.1}], "agreement": {"margin": 0.05, "all methods": {"on_each_member's_sign": {"agree": 6, "disagree": 0}, "on_each_pair's_order": {"agree": 13, "disagree": 2}}, "r²SCAN against r²SCAN+rVV10": {"on_each_member's_sign": {"agree": 6, "disagree": 0}, "on_each_pair's_order": {"agree": 14, "disagree": 0, "too_close_to_tell": 1}, "mean_difference": -0.142, "mean_absolute_difference_as_percent_of_the_mean_size": 2.4, "mean_absolute_difference_in_changes_between_members_as_percent_of_their_mean_size": 5.3}, "PBEsol against r²SCAN+rVV10": {"on_each_member's_sign": {"agree": 6, "disagree": 0}, "on_each_pair's_order": {"agree": 13, "disagree": 0, "too_close_to_tell": 2}, "mean_difference": 0.968, "mean_absolute_difference_as_percent_of_the_mean_size": 15.8, "mean_absolute_difference_in_changes_between_members_as_percent_of_their_mean_size": 19.3}, "LDA against r²SCAN+rVV10": {"on_each_member's_sign": {"agree": 6, "disagree": 0}, "on_each_pair's_order": {"agree": 13, "disagree": 1, "too_close_to_tell": 1}, "mean_difference": 0.982, "mean_absolute_difference_as_percent_of_the_mean_size": 16.1, "mean_absolute_difference_in_changes_between_members_as_percent_of_their_mean_size": 21.5}, "HSE06 against r²SCAN+rVV10": {"on_each_member's_sign": {"agree": 6, "disagree": 0}, "on_each_pair's_order": {"agree": 14, "disagree": 0, "too_close_to_tell": 1}, "mean_difference": 0.227, "mean_absolute_difference_as_percent_of_the_mean_size": 3.8, "mean_absolute_difference_in_changes_between_members_as_percent_of_their_mean_size": 7.6}}}, {"quantity": "the wurtzite phase's thickness coupling kt², in %", "methods_and_checks": ["DFT, for one domain at 0 K, from structures that the learned potential PET-MAD proposed. Each functional has its own relaxations. Against measurements, the coupling of stress-free cells in r²SCAN+rVV10 had errors of −4 to +94% (7 values) in AlN and its alloys."], "members": [{"member": "Ti", "r²SCAN+rVV10": 13.9, "r²SCAN": 12.8, "PBEsol": 16.5, "LDA": 18.3, "HSE06": 14.3}, {"member": "Zr", "r²SCAN+rVV10": 12.8, "r²SCAN": 13.0, "PBEsol": 13.1, "LDA": 13.6, "HSE06": 14.3}, {"member": "Hf", "r²SCAN+rVV10": 14.3, "r²SCAN": 14.6, "PBEsol": 15.9, "LDA": 16.3, "HSE06": 15.8}, {"member": "Si", "r²SCAN+rVV10": 4.5, "r²SCAN": 4.1, "PBEsol": 5.5, "LDA": 6.0, "HSE06": 4.8}, {"member": "Ge", "r²SCAN+rVV10": 3.7, "r²SCAN": 3.4, "PBEsol": 4.4, "LDA": 4.9, "HSE06": 4.0}, {"member": "Sn", "r²SCAN+rVV10": 5.6, "r²SCAN": 5.1, "PBEsol": 6.1, "LDA": 6.6, "HSE06": 5.7}], "agreement": {"margin": 0.15, "all methods": {"on_each_member's_sign": {"agree": 6, "disagree": 0}, "on_each_pair's_order": {"agree": 13, "disagree": 2}}, "r²SCAN against r²SCAN+rVV10": {"on_each_member's_sign": {"agree": 6, "disagree": 0}, "on_each_pair's_order": {"agree": 14, "disagree": 1}, "mean_difference": -0.3, "mean_absolute_difference_as_percent_of_the_mean_size": 5.1, "mean_absolute_difference_in_changes_between_members_as_percent_of_their_mean_size": 10.4}, "PBEsol against r²SCAN+rVV10": {"on_each_member's_sign": {"agree": 6, "disagree": 0}, "on_each_pair's_order": {"agree": 14, "disagree": 1}, "mean_difference": 1.12, "mean_absolute_difference_as_percent_of_the_mean_size": 12.2, "mean_absolute_difference_in_changes_between_members_as_percent_of_their_mean_size": 17.1}, "LDA against r²SCAN+rVV10": {"on_each_member's_sign": {"agree": 6, "disagree": 0}, "on_each_pair's_order": {"agree": 14, "disagree": 1}, "mean_difference": 1.82, "mean_absolute_difference_as_percent_of_the_mean_size": 19.9, "mean_absolute_difference_in_changes_between_members_as_percent_of_their_mean_size": 24.1}, "HSE06 against r²SCAN+rVV10": {"on_each_member's_sign": {"agree": 6, "disagree": 0}, "on_each_pair's_order": {"agree": 14, "disagree": 0, "too_close_to_tell": 1}, "mean_difference": 0.683, "mean_absolute_difference_as_percent_of_the_mean_size": 7.5, "mean_absolute_difference_in_changes_between_members_as_percent_of_their_mean_size": 12.1}}}, {"quantity": "the wurtzite phase's C33, in GPa", "methods_and_checks": ["DFT, for one domain at 0 K, from structures that the learned potential PET-MAD proposed. Each functional has its own relaxations. Against measurements, the stiffness of stress-free cells in r²SCAN+rVV10 had errors of −16 to +14% (19 values) in AlN and its alloys."], "members": [{"member": "Ti", "r²SCAN+rVV10": 267.0, "r²SCAN": 269.0, "PBEsol": 241.0, "LDA": 247.0, "HSE06": 264.0}, {"member": "Zr", "r²SCAN+rVV10": 271.0, "r²SCAN": 270.0, "PBEsol": 248.0, "LDA": 260.0, "HSE06": 267.0}, {"member": "Hf", "r²SCAN+rVV10": 269.0, "r²SCAN": 268.0, "PBEsol": 247.0, "LDA": 259.0, "HSE06": 266.0}, {"member": "Si", "r²SCAN+rVV10": 390.0, "r²SCAN": 388.0, "PBEsol": 362.0, "LDA": 380.0, "HSE06": 386.0}, {"member": "Ge", "r²SCAN+rVV10": 389.0, "r²SCAN": 386.0, "PBEsol": 362.0, "LDA": 380.0, "HSE06": 385.0}, {"member": "Sn", "r²SCAN+rVV10": 344.0, "r²SCAN": 341.0, "PBEsol": 324.0, "LDA": 340.0, "HSE06": 343.0}], "agreement": {"margin": 1.5, "all methods": {"on_each_member's_sign": {"agree": 6, "disagree": 0}, "on_each_pair's_order": {"agree": 11, "disagree": 0, "too_close_to_tell": 4}}, "r²SCAN against r²SCAN+rVV10": {"on_each_member's_sign": {"agree": 6, "disagree": 0}, "on_each_pair's_order": {"agree": 12, "disagree": 0, "too_close_to_tell": 3}, "mean_difference": -1.33, "mean_absolute_difference_as_percent_of_the_mean_size": 0.6, "mean_absolute_difference_in_changes_between_members_as_percent_of_their_mean_size": 3.1}, "PBEsol against r²SCAN+rVV10": {"on_each_member's_sign": {"agree": 6, "disagree": 0}, "on_each_pair's_order": {"agree": 13, "disagree": 0, "too_close_to_tell": 2}, "mean_difference": -24.3, "mean_absolute_difference_as_percent_of_the_mean_size": 7.6, "mean_absolute_difference_in_changes_between_members_as_percent_of_their_mean_size": 5.5}, "LDA against r²SCAN+rVV10": {"on_each_member's_sign": {"agree": 6, "disagree": 0}, "on_each_pair's_order": {"agree": 13, "disagree": 0, "too_close_to_tell": 2}, "mean_difference": -10.7, "mean_absolute_difference_as_percent_of_the_mean_size": 3.3, "mean_absolute_difference_in_changes_between_members_as_percent_of_their_mean_size": 8.2}, "HSE06 against r²SCAN+rVV10": {"on_each_member's_sign": {"agree": 6, "disagree": 0}, "on_each_pair's_order": {"agree": 13, "disagree": 0, "too_close_to_tell": 2}, "mean_difference": -3.17, "mean_absolute_difference_as_percent_of_the_mean_size": 1.0, "mean_absolute_difference_in_changes_between_members_as_percent_of_their_mean_size": 1.8}}}]}